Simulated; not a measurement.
{"formula": "RbNa2ScCl6", "space_group": "C2", "property": "spin–orbit splittings at the band edges", "method": {"name": "r²SCAN with spin–orbit coupling", "program": "dft", "known_error": "In our tests on 11 semiconductors with no atom heavier than tellurium, r²SCAN's split-off energies were typically 5% under the measured ones (in Carrier and Wei, arXiv:cond-mat/0403409), while its gaps are usually too narrow, and its spin splittings have had only one test against measurement (Sakano et al., arXiv:1205.3005)."}, "notes": ["The bands, and so the gap, were made self-consistent with spin–orbit coupling, with no atom moved.", "Coordinates of k are in the reciprocal axes of the conventional cell.", "The remaining notes are on the crystal's structure and ground state.", "The gap of a halide in r²SCAN+rVV10 is typically 25 to 35% too narrow, by our tests."], "values": {"r²SCAN_gap_without_the_coupling_eV": 4.68, "r²SCAN_gap_with_the_coupling_eV": 4.66, "valence_top_at": "Γ", "conduction_bottom_at": "zone-boundary point k = (0, 1, 0)", "valence_spin_splitting_meV": 0, "valence_spin_splitting_coefficient_α_eV_Å": 0.07, "conduction_spin_splitting_meV": 0, "conduction_spin_splitting_coefficient_α_eV_Å": "under 0.05"}, "structure": {"cell": {"a": 6.759, "b": 11.642, "c": 8.008, "beta": 107.47}, "sites": [["Rb", "2a", 0, 0, 0], ["Na", "2b", 0, 0.1544, 0.5], ["Na", "2b", 0, 0.4858, 0.5], ["Sc", "2b", 0, 0.8192, 0.5], ["Cl", "4c", 0.2185, 0.9712, 0.6883], ["Cl", "4c", 0.2194, 0.6673, 0.6881], ["Cl", "4c", 0.2349, 0.8197, 0.311]], "relaxed_in": "r²SCAN+rVV10", "starting_structure": "a calculated one, made by putting other elements into a structure from the Materials Project or the Crystallography Open Database and relaxing it with the learned potential PET-OMat"}, "ground_state": {"method": "r²SCAN+rVV10", "program": "dft", "energy_above_hull_meV_per_atom": 27, "magnetic_order": "none"}, "notes_on_the_results": {"notes": ["Without the coupling, the conduction edge at the zone-boundary point k = (0, 1, 0) has three levels within 140 meV. With it, the second pair of levels there lies 105 meV higher than the first, and the third 143 meV higher. The closest fit to one threefold level has a split-off energy of 23 meV. That doesn't count as a value, since unrelated levels can fit so small an energy by chance.", "Without the coupling, the valence edge isn't a threefold level that lies clear of the other bands, so it gets no split-off energy.", "Spins at the valence edge: the band's two branches lie within 1 meV of each other. Near Γ they part by 2αk, with a linear coefficient α of 0.07 eV Å roughly along [1 0 0] and next to nothing across it. The spins keep mostly to one axis, along [1 0 3]. Their component along it makes up 100% of their squared length, with each direction of k weighted by its splitting squared. Rashba's pattern makes up 50% of the spins' squared length, with the same weights.", "Spins at the conduction edge: the band's two branches lie within 1 meV of each other. Near the zone-boundary point k = (0, 1, 0) they have no splitting that is linear in k, or one with a coefficient under 0.05 eV Å."]}, "run_times": {"this_property": ["r²SCAN single point, 2 runs (10 atoms): 12 s (32 k-points) and 29 s (180 k-points) on 4 vCPUs (Intel Xeon).", "r²SCAN single point with band energies (10 atoms, 32 k-points, bands at 76 k-points): 11 s on 16 vCPUs (Intel Xeon).", "r²SCAN single point with band energies (10 atoms, 32 k-points, bands at 40 k-points): 24 s on 4 vCPUs (Intel Xeon).", "r²SCAN+SOC single point with band energies (10 atoms, 32 k-points, with a search for the band edges over many further k-points): 23 s on 16 vCPUs (AMD EPYC).", "Together these used 13 vCPU-minutes."]}}